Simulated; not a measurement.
{"formula": "MgCrF6", "space_group": "R-3", "property": "effective masses", "method": {"name": "r²SCAN+U without spin–orbit coupling or phonons, as the bare bands' conductivity masses, averaged over each edge's carriers at 300 K", "program": "The DFT code and BoltzTraP2 26.3.1"}, "notes": ["A carrier's mass is the harmonic mean over directions.", "The distance to the next band is the least at one k-point, among the states within 0.1 eV of the edge.", "A density-of-states mass is that of one band with both spins which would hold as many carriers.", "The moments are held in their order, which a real crystal may have lost at 300 K. Another order, even of nearly the same energy, can halve or double a heavy mass.", "These masses can depend strongly on the U, and with the same U two codes differed by a quarter in one of our tests. Real carriers in such a crystal may hop as small polarons, which are left out.", "Coordinates of k are in the reciprocal axes of the conventional cell.", "The remaining notes are on the crystal's structure and ground state.", "In our tests on five chlorides and bromides, the gap in r²SCAN with a U was up to 1.5 eV too narrow. We have tested no fluoride, whose gap may be several eV too narrow.", "r²SCAN+U can choose the wrong magnetic order, or give one to a crystal that really has none."], "caution": "Some of these results are doubtful; see the notes after them.", "values": {"electron_mass_mₑ": 8.5, "electron_masses_by_direction_mₑ": {"in the ab plane": 8.3, "along c": 9.1}, "electron_density_of_states_mass_mₑ": 4.3, "effective_density_of_conduction_states_at_300_K_per_cm3": 2.2e+20, "conduction_bottom_at": "Γ", "distance_to_the_next_conduction_band_of_its_spin_eV": 2.93, "distance_to_the_conduction_bottom_of_the_other_spin_eV": 1.59, "hole_mass_mₑ": 11, "hole_masses_by_direction_mₑ": {"in the ab plane": 9.2, "along c": 21}, "hole_density_of_states_mass_mₑ": 16, "effective_density_of_valence_states_at_300_K_per_cm3": 1.6e+21, "valence_top_at": "near k = (0, 0.58, 0.42)", "distance_to_the_next_valence_band_of_its_spin_eV": 0.0, "distance_to_the_valence_top_of_the_other_spin_eV": 1.57}, "structure": {"cell": {"a": 5.018, "c": 13.209}, "sites": [["Mg", "3a", 0, 0, 0], ["Cr", "3b", 0, 0, 0.5], ["F", "18f", 0.0164, 0.3966, 0.2468]], "relaxed_in": "r²SCAN+U (U = 1 eV on Cr)", "starting_structure": "a measured one from the Crystallography Open Database"}, "ground_state": {"method": "r²SCAN+U", "program": "dft", "energy_above_hull_meV_per_atom": 0, "magnetic_order": "ferromagnetic"}, "notes_on_the_results": {"notes": ["The gap of these bands, 1.04 eV, is well under HSE06's, 3.12, but HSE06 can overstate the gaps of such compounds, so either may be the nearer."], "on_the_method": {"known_error": "We have no test on magnets or on bands as narrow as its electrons' and holes', whose masses depend strongly on the functional and the U, and whose real carriers often hop as small polarons."}}, "run_times": {"this_property": ["r²SCAN+U single point with band energies, 5 runs (8 atoms, 8×8×8 k-mesh, spin-polarised): from 16 s (bands at 90 k-points) to 24 s (bands at 320 k-points) on 16 vCPUs, summing to 97 s.", "r²SCAN+U single point with band energies (8 atoms, 8×8×8 k-mesh, bands at 1 k-point, spin-polarised): 23 s on 4 vCPUs (Intel Xeon).", "BoltzTraP2, band interpolation and Boltzmann transport (8 atoms, 3 bands, 392 irreducible k-points): 10 s on 4 vCPUs (AMD EPYC).", "Together these used 28 vCPU-minutes."]}}